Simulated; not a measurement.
{"formula": "Ba2Ni3Si5", "space_group": "Ibam", "property": "optical response and colour of a metal", "method": {"name": "r²SCAN", "program": "dft", "known_error": "In our tests on 21 metals, its reflectance near 633 nm missed the measured one by 4 percentage points in the median, but by 19 to 28 in copper, TiN and AuAl₂, and in an earlier test by 38 in VN."}, "notes": ["The spectrum is that of independent particles, without local fields or spin–orbit coupling. The free electrons' damping isn't calculated, but taken as 0.1 eV. The transitions between bands are smeared by 0.1 eV, and their lifetimes, which would smooth peaks and dips, are left out.", "A reflectance is a flat surface's at normal incidence, and the colour is that of its mirror reflection in daylight. They and ε are means over polarisations. The film is free-standing and has that mean ε, and the sunlight is AM1.5G. The sphere is far smaller than the wavelength, and a value for a range is a mean over photon energy. The dip is the lowest clear local minimum from 390 to 750 nm, and its place is only rough.", "The lowest plasmon is taken as the first energy at which ε₁ rises through zero with an ε₂ under 2, or under 5 if that zero is sharp. The strongest peak of energy loss can lie far higher. Over 8 eV ε₁ often grazes zero, so the plasmon can be many eV wide, and another zero could have counted. Its energy hasn't been tested against measurement."], "caution": "The crystal's structure or ground state is in some doubt; see the notes after the results.", "structure": {"cell": {"a": 12.703, "b": 12.172, "c": 5.153}, "sites": [["Ba", "8j", 0.2217, 0.3635, 0], ["Ni", "4a", 0, 0, 0.25], ["Ni", "8j", 0.0374, 0.6513, 0], ["Si", "4b", 0.5, 0, 0.25], ["Si", "8g", 0, 0.1996, 0.25], ["Si", "8j", 0.1248, 0.0872, 0]], "relaxed_in": "r²SCAN", "starting_structure": "a guess, made by putting other elements into a known structure and scaling its cell"}, "values": {"unscreened_plasma_energy_of_free_electrons_eV": 2.34, "least_unscreened_plasma_energy_over_polarisations_eV": 0.76, "polarisation_of_plasmon_and_onset": "along c", "lowest_plasmon_eV": 12.49, "interband_onset_eV": null, "reflectance_percent": {"450 nm": 40, "550 nm": 43, "633 nm": 43, "650 nm": 44}, "permittivity_at_633_nm": {"ε1": 3.8, "ε2": 14}, "dip_in_reflectance": {"wavelength_nm": 440, "reflectance_percent": 39}, "interband_ε2": {"0.5 eV": 25, "0.75 eV": 17, "1 eV": 20, "1.25 eV": 21, "1.5 eV": 19, "2 eV": 14, "3 eV": 11, "5 eV": 8.6}, "colour_CIELAB": {"L*": 71, "a*": -1, "b*": 3, "C*": 3}, "sunlight_absorbed_by_an_opaque_piece_percent": 53, "daylight_through_a_10_nm_film_percent": 32, "width_of_hyperbolic_range_eV": 0.32, "absorption_of_a_small_sphere_in_water_um2_per_um3": {"400 to 700 nm": 16, "700 to 1350 nm": 6.1}, "mean_interband_ε2_from_800_to_2500_nm": 19}, "ground_state": {"method": "r²SCAN", "program": "dft", "energy_above_hull_meV_per_atom": 120, "magnetic_order": "none"}, "notes_on_the_results": {"notes": ["The free electrons' plasma energy is 2.34 eV (0.8 along a, 2.1 along b and 3.3 along c). The plasmon is given for light polarised along c, where the crystal conducts best. That polarisation's ε₁ first rises through zero at 1.50 eV, but with an ε₂ of 14 that is too damped to count as a plasmon. The lowest zero that is sharp, or has little loss, is the plasmon at 12.49 eV.", "For light polarised along c, the ε₂ of the transitions between bands is already over 1 at 0.3 eV, the lowest energy that is looked at, so no onset is given. A clear window, in which it stays under 1 just above the plasmon, is looked for only where the plasmon lies under 5 eV.", "At 633 nm, by axis, ε is 1.5 + 12i along a, 4.2 + 19i along b and 5.8 + 11i along c. Depending on the polarisation, it reflects 43% along a, 49% along b and 38% along c, a contrast of 11 points.", "The absorption of a small sphere of it in water has no strong, clear peak between 0.5 and 5 eV, but rises to 54 μm² per μm³ by 5 eV. The sphere's plasmon needs ε₁ near −3.5 and a small ε₂.", "From 0.34 eV to 0.66 eV the crystal is hyperbolic: ε₁ is negative for one polarisation and positive for another, and in both larger in size than ε₂. The loss matters least at 0.48 eV, where ε is 19 + 14i along a, 1.2 + 25i along b and −60 + 52i along c. Its lower end is set by the negative ε₁, and just beyond it ε is −114 + 116i along c. Its upper end is set by the negative ε₁, and just beyond it ε is −27 + 27i along c.", "The remaining notes are on the crystal's structure and ground state.", "The crystal's relaxation moved far from the starting structure."]}, "run_times": {"this_property": ["r²SCAN single point with independent-particle optics (20 atoms, 160 k-points, 80-point k-mesh for the optics, 259 bands, k·p interpolation between the k-points): 54 s on 16 vCPUs (AMD EPYC)."]}}